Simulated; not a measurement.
{"material": "amorphous SiO₂/largely crystalline HfO₂ with an oxide layer of 50% Ce and 50% Y", "family": "dipole layers between amorphous silica and largely crystalline hafnia", "design": {"dopant": "Y", "codopant": "Ce", "share": 50}, "added_cations_1e14_per_cm2": {"Ce": 3.63, "Y": 3.63}, "method": "Learned potentials made this structure. NEP89 quenched the two films, and PET-MAD relaxed them, and then, with every mass set to 25 u, melted the middle of the stack at 5000 K, held it at 3200 K for 4.5 ps, cooled it to 1400 K in 9 ps and then to 100 K, and relaxed it. r²SCAN at 500 eV (PAW, Γ point, dipole correction) then relaxed it for up to 12 steps, towards 0.12 eV/Å. Atoms tagged 0 stayed where the potentials put them, and those tagged 2 moved as one body. The undoped stacks' and crystalline oxides' values were calculated beforehand in the DFT code, with the same PAW files. A threshold shift is the vacuum step of a blank, which is the same stack with a layer of HfO₂, less this stack's.", "check_against_measurements": "This method missed its check: for six elements, differences between mean shifts were 0.32 V off, where 0.25 was allowed and predicting no change gives 0.44. That supports a large change's direction, and not its size. The other quantities are unchecked. No measured shift was compared for Ce. Measured with Y alone, in other stacks: −0.14 V for 0.1 nm of its oxide, and −0.22 V for 0.7 nm (Zheng et al., IEEE Transactions on Electron Devices, 2022).", "limits": "There is no silicon channel, gate metal or fixed charge, and the layer was put at the interface by hand. The potentials have no explicit long-range electrostatics. PET-MAD's energies favour large dipoles more than r²SCAN's do, so it probably exaggerates differences between layers. The slab's free faces can set its gap. The melt's height is fixed by an assumed volume for each oxide, which the added thickness mostly repeats.", "note": "This is one small glass. Its step scatters from glass to glass by 0.6 to 1.2 V, depending on the layer, so only the mean of many is a prediction. A state's shares are as the DFT code divides it among the atoms, and another division would give other shares.", "zero_of_the_shifts": "The blank only adds HfO₂ to HfO₂, which should shift nothing, yet its vacuum step lies 0.26 ± 0.05 V from that of the stack with no layer, for an unknown cause. So the zero of these shifts is unsure by about that much, and those from the blank were mostly more negative than the measured ones.", "threshold_shift_of_all_cells_V": {"mean": -0.413, "standard_error": 0.062, "cells": 125, "mean_from_the_stack_with_no_layer": -0.145}, "r2SCAN": {"vacuum_step_hafnia_less_silica_eV": -0.808, "slab_gap_eV": 1.002, "highest_filled_state_shares": {"Si": 0.01, "O": 0.93, "Hf": 0.01, "Ce": 0.03, "Y": 0.01}, "lowest_empty_state_shares": {"Si": 0.0, "O": 0.03, "Hf": 0.0, "Ce": 0.97, "Y": 0.0}, "threshold_shift_V": 0.187, "largest_force_left_eV_per_angstrom": 0.114, "dopants": {"Ce": {"effective_coordination_number": 4.71, "oxygen_bond_angstrom": 2.236, "share_of_its_oxygens_on_Si": 0.42, "share_of_its_oxygens_on_Hf": 0.58}, "Y": {"effective_coordination_number": 4.64, "oxygen_bond_angstrom": 2.214, "share_of_its_oxygens_on_Si": 0.55, "share_of_its_oxygens_on_Hf": 0.55}}, "Si_O_Si_bridges": 38, "oxygens_on_one_Si": 20, "O_O_bonds": 0}, "structure_from_the_learned_potentials": {"cell_angstrom": [10.5, 10.5, 30.0], "elements": "Si O O Si Si O O O O Si O O O Si O Si O Si O O O O Si O Si Si Si Si O O Si O O O Si Si Si Si O O O O Si O O O Si O O O O O O O O Si O O O O O O O O O Si O Si O Si O Si O O O Hf O O Hf O Hf Hf Hf O O Hf Hf O Hf O O O Hf O Hf O O O O O Hf Hf O O Hf O Hf O O O O O O Hf Hf O O Hf O O O O O Hf O Hf O O O Hf O Hf O O O Hf Hf O O Hf O O O O O O O O O O Ce Y O O Ce O Ce Y O O Ce O O Y O Y", "tags": "0111101011101010110111000111001100110100100001010011111111011110001000012122112121212112222112111121222122111121111221221211222222122112121121211111111111111111111111", "positions_angstrom": [[6.169, 8.598, 8.751], [8.729, 1.43, 12.895], [9.891, 3.188, 9.972], [7.939, 1.042, 11.516], [5.792, 2.375, 14.883], [3.147, 6.063, 6.992], [4.562, 9.184, 12.392], [7.966, 6.501, 6.249], [5.888, 6.889, 12.116], [7.989, 6.22, 15.323], [7.167, 5.055, 16.095], [3.481, 0.656, 8.412], [4.228, 8.727, 16.324], [1.668, 5.991, 7.682], [7.314, 4.685, 11.723], [1.436, 3.488, 6.383], [8.548, 10.034, 18.206], [5.511, 9.826, 11.217], [7.749, 8.847, 8.943], [5.97, 3.276, 13.538], [5.07, 0.682, 10.445], [9.93, 8.758, 10.253], [9.06, 3.06, 6.729], [9.16, 4.525, 7.373], [2.323, 1.757, 8.6], [1.593, 3.892, 13.64], [6.19, 3.476, 11.96], [1.975, 7.155, 10.703], [2.502, 4.258, 5.37], [5.231, 5.897, 5.592], [8.792, 7.846, 9.698], [1.598, 5.386, 14.235], [0.892, 1.212, 9.121], [1.892, 6.64, 9.162], [7.316, 6.266, 12.182], [10.164, 1.817, 13.62], [6.396, 6.218, 6.736], [4.442, 7.5, 12.436], [6.425, 4.864, 7.673], [9.197, 1.808, 7.762], [1.922, 8.755, 10.918], [5.918, 7.503, 7.592], [6.14, 3.351, 7.096], [2.119, 2.193, 7.047], [5.834, 2.175, 8.166], [2.87, 2.815, 9.736], [3.899, 4.96, 6.019], [5.512, 8.502, 10.223], [10.445, 3.09, 5.788], [4.702, 3.563, 6.347], [1.762, 6.192, 19.861], [1.845, 8.791, 13.811], [0.714, 6.463, 11.482], [9.14, 9.169, 13.487], [10.012, 9.193, 16.242], [3.311, 2.973, 11.319], [4.768, 3.766, 11.259], [8.962, 0.799, 10.279], [7.493, 2.953, 6.214], [6.979, 2.29, 11.211], [8.304, 6.862, 11.008], [10.472, 3.443, 13.226], [5.194, 3.186, 16.204], [9.209, 6.753, 8.58], [0.376, 6.528, 6.762], [5.028, 0.92, 8.83], [4.731, 1.157, 14.821], [9.854, 1.72, 9.244], [5.696, 10.062, 8.33], [9.309, 6.097, 7.132], [1.32, 4.409, 7.743], [9.981, 9.459, 17.819], [7.391, 10.156, 22.812], [5.714, 9.26, 21.046], [2.137, 2.42, 24.578], [5.641, 3.792, 23.103], [3.395, 1.652, 12.173], [9.283, 8.984, 20.944], [3.893, 6.375, 24.205], [2.634, 1.08, 20.568], [2.141, 3.79, 23.105], [3.899, 6.242, 19.42], [9.14, 9.042, 23.105], [7.384, 7.615, 15.905], [5.643, 5.23, 24.629], [7.479, 9.711, 19.992], [0.406, 4.335, 19.997], [7.389, 7.63, 22.621], [0.393, 6.377, 24.205], [0.388, 7.629, 22.621], [9.14, 7.671, 24.578], [2.101, 3.754, 20.977], [2.369, 7.157, 14.693], [5.642, 10.48, 24.628], [5.97, 8.196, 17.278], [2.062, 0.352, 16.029], [9.148, 3.611, 20.944], [6.75, 2.57, 18.335], [2.138, 7.67, 24.58], [4.156, 7.062, 13.951], [2.14, 9.041, 23.107], [7.392, 6.377, 24.204], [3.885, 7.629, 22.622], [5.686, 3.601, 21.081], [0.391, 1.127, 24.203], [0.391, 10.154, 22.815], [0.456, 7.634, 20.521], [1.927, 7.37, 16.61], [0.758, 0.838, 12.962], [5.207, 1.285, 20.084], [0.387, 2.378, 22.619], [0.738, 10.431, 18.26], [4.146, 4.187, 18.942], [6.05, 4.397, 17.608], [7.382, 6.331, 20.482], [9.141, 10.48, 24.629], [3.884, 2.378, 22.619], [2.663, 9.284, 17.315], [0.392, 4.906, 22.816], [2.141, 10.479, 24.629], [1.872, 9.116, 20.947], [5.638, 2.422, 24.574], [5.138, 6.318, 17.764], [3.914, 2.777, 20.475], [2.144, 5.229, 24.63], [3.891, 1.128, 24.203], [9.138, 2.422, 24.574], [3.891, 4.905, 22.815], [5.638, 7.671, 24.577], [9.141, 3.792, 23.103], [10.442, 8.084, 18.587], [7.392, 1.128, 24.202], [3.89, 10.154, 22.815], [6.528, 9.89, 16.211], [9.623, 6.08, 20.343], [5.64, 9.042, 23.104], [4.067, 10.061, 20.088], [7.386, 2.381, 22.618], [8.318, 0.99, 20.389], [7.375, 2.758, 20.278], [9.142, 5.23, 24.629], [7.359, 7.715, 19.131], [7.392, 4.907, 22.813], [0.405, 2.315, 19.266], [10.004, 1.611, 15.224], [9.552, 6.076, 15.587], [0.592, 4.362, 17.99], [7.003, 10.218, 11.781], [5.868, 9.748, 18.628], [3.54, 8.292, 18.978], [0.476, 0.769, 20.576], [2.888, 0.542, 13.904], [3.542, 0.374, 18.193], [7.928, 6.244, 13.652], [8.276, 10.16, 15.215], [7.315, 4.796, 19.263], [0.25, 9.166, 12.193], [9.918, 4.727, 11.338], [5.377, 6.344, 20.635], [2.206, 3.942, 12.106], [1.086, 1.975, 16.886], [7.175, 1.702, 15.379], [3.402, 6.783, 11.422], [0.156, 6.312, 17.284], [2.044, 2.764, 14.688], [5.538, 1.022, 17.3]]}, "structure_after_r2SCAN": {"cell_angstrom": [10.5, 10.5, 30.0], "elements": "Si O O Si Si O O O O Si O O O Si O Si O Si O O O O Si O Si Si Si Si O O Si O O O Si Si Si Si O O O O Si O O O Si O O O O O O O O Si O O O O O O O O O Si O Si O Si O Si O O O Hf O O Hf O Hf Hf Hf O O Hf Hf O Hf O O O Hf O Hf O O O O O Hf Hf O O Hf O Hf O O O O O O Hf Hf O O Hf O O O O O Hf O Hf O O O Hf O Hf O O O Hf Hf O O Hf O O O O O O O O O O Ce Y O O Ce O Ce Y O O Ce O O Y O Y", "tags": "0111101011101010110111000111001100110100100001010011111111011110001000012122112121212112222112111121222122111121111221221211222222122112121121211111111111111111111111", "positions_angstrom": [[6.169, 8.598, 8.751], [8.778, 1.39, 12.823], [9.887, 3.173, 9.986], [7.97, 0.993, 11.46], [5.799, 2.268, 14.702], [3.147, 6.063, 6.992], [4.587, 9.129, 12.382], [7.966, 6.501, 6.249], [5.993, 6.929, 11.875], [8.005, 6.071, 15.172], [7.202, 4.884, 15.916], [3.481, 0.656, 8.412], [4.05, 8.424, 15.966], [1.668, 5.991, 7.682], [7.315, 4.647, 11.549], [1.436, 3.488, 6.383], [8.505, 9.824, 17.811], [5.505, 9.821, 11.197], [7.749, 8.847, 8.943], [6.039, 3.232, 13.418], [5.058, 0.684, 10.446], [9.967, 8.759, 10.262], [9.06, 3.06, 6.729], [9.16, 4.525, 7.373], [2.323, 1.757, 8.6], [1.677, 3.87, 13.651], [6.228, 3.429, 11.834], [2.029, 7.139, 10.697], [2.502, 4.258, 5.37], [5.231, 5.897, 5.592], [8.829, 7.864, 9.682], [1.768, 5.325, 14.326], [0.892, 1.212, 9.121], [1.892, 6.64, 9.162], [7.354, 6.209, 12.044], [10.213, 1.742, 13.551], [6.396, 6.218, 6.736], [4.539, 7.421, 12.326], [6.425, 4.864, 7.673], [9.197, 1.808, 7.762], [1.954, 8.726, 10.972], [5.918, 7.503, 7.592], [6.14, 3.351, 7.096], [2.119, 2.193, 7.047], [5.834, 2.175, 8.166], [2.849, 2.849, 9.704], [3.899, 4.96, 6.019], [5.449, 8.527, 10.181], [10.445, 3.09, 5.788], [4.702, 3.563, 6.347], [1.746, 5.982, 19.515], [1.987, 8.549, 13.803], [0.784, 6.435, 11.5], [8.956, 9.05, 13.322], [10.098, 9.085, 15.925], [3.315, 2.952, 11.281], [4.791, 3.689, 11.17], [8.967, 0.753, 10.217], [7.493, 2.953, 6.214], [7.027, 2.24, 11.116], [8.426, 6.82, 10.97], [10.58, 3.364, 13.174], [5.174, 3.047, 16.02], [9.209, 6.753, 8.58], [0.376, 6.528, 6.762], [5.028, 0.92, 8.83], [4.744, 1.061, 14.567], [9.854, 1.72, 9.244], [5.696, 10.062, 8.33], [9.309, 6.097, 7.132], [1.32, 4.409, 7.743], [9.972, 9.262, 17.504], [7.431, 9.923, 22.51], [5.76, 9.066, 20.75], [2.177, 2.187, 24.276], [5.682, 3.559, 22.8], [3.307, 1.596, 12.079], [9.304, 8.772, 20.643], [3.933, 6.142, 23.903], [2.654, 0.867, 20.312], [2.181, 3.557, 22.803], [3.888, 6.062, 19.114], [9.18, 8.809, 22.803], [7.402, 7.46, 15.768], [5.684, 4.997, 24.326], [7.493, 9.5, 19.673], [0.45, 4.123, 19.723], [7.43, 7.397, 22.319], [0.433, 6.144, 23.903], [0.428, 7.396, 22.318], [9.181, 7.438, 24.276], [2.134, 3.541, 20.682], [2.73, 7.065, 14.762], [5.683, 10.247, 24.326], [5.873, 8.033, 16.989], [2.093, 0.232, 15.818], [9.221, 3.36, 20.65], [6.812, 2.387, 18.068], [2.178, 7.437, 24.278], [4.414, 6.819, 13.796], [2.18, 8.808, 22.804], [7.433, 6.144, 23.902], [3.926, 7.396, 22.32], [5.724, 3.382, 20.781], [0.431, 0.894, 23.901], [0.431, 9.922, 22.512], [0.442, 7.43, 20.214], [1.927, 7.207, 16.602], [0.75, 0.651, 12.984], [5.224, 1.082, 19.746], [0.427, 2.145, 22.316], [0.732, 10.198, 18.026], [4.16, 3.999, 18.676], [6.071, 4.232, 17.402], [7.377, 6.152, 20.231], [9.181, 10.247, 24.326], [3.924, 2.145, 22.317], [2.561, 9.162, 17.105], [0.433, 4.673, 22.513], [2.182, 10.246, 24.327], [1.901, 8.888, 20.625], [5.678, 2.189, 24.272], [5.09, 6.129, 17.447], [3.958, 2.573, 20.189], [2.184, 4.996, 24.328], [3.932, 0.895, 23.901], [9.178, 2.189, 24.272], [3.931, 4.672, 22.513], [5.679, 7.438, 24.274], [9.181, 3.559, 22.8], [10.335, 7.881, 18.299], [7.432, 0.895, 23.899], [3.93, 9.921, 22.513], [6.338, 9.698, 15.884], [9.663, 5.844, 20.042], [5.68, 8.809, 22.802], [4.089, 9.837, 19.835], [7.427, 2.148, 22.316], [8.379, 0.768, 20.043], [7.427, 2.554, 19.992], [9.182, 4.997, 24.326], [7.367, 7.516, 18.87], [7.432, 4.674, 22.51], [0.464, 2.104, 18.976], [10.014, 1.595, 15.159], [9.569, 5.907, 15.38], [0.67, 4.089, 17.678], [7.003, 10.197, 11.745], [5.871, 9.55, 18.342], [3.618, 8.12, 18.684], [0.511, 0.569, 20.321], [2.954, 0.291, 13.707], [3.55, 0.168, 17.95], [7.917, 6.102, 13.521], [8.209, 10.022, 15.064], [7.354, 4.596, 19.039], [0.244, 8.935, 12.274], [9.968, 4.713, 11.332], [5.376, 6.139, 20.319], [2.307, 3.961, 12.131], [1.119, 1.906, 16.668], [7.159, 1.559, 15.223], [3.484, 6.738, 11.313], [0.199, 6.077, 17.059], [2.062, 2.708, 14.698], [5.533, 0.878, 17.089]]}, "run_times": ["melt and quench of 2 cells with the learned potential PET-MAD, 64 runs (166 atoms): 2,122 to 6,489 s each on 4 vCPUs (AMD EPYC, Intel Xeon).", "r²SCAN relaxation, 128 runs (166 atoms): 437 to 18,633 s each on 16 vCPUs (AMD EPYC, Intel Xeon).", "HSE06 single point, 4 runs (166 atoms): 492 to 839 s each on 16 vCPUs (AMD EPYC)."]}